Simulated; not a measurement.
{"material": "amorphous Nb₀.₇Al₀.₃O₂.₂ on GaN", "family": "amorphous insulators on GaN and silicon carbide", "design": {"channel": "GaN", "host": "Nb", "guest": "Al", "share": 0.3, "nitrogen": 0}, "what": "one periodic stack of amorphous Nb₀.₇Al₀.₃O₂.₂ and GaN(0001), with two interfaces", "formula": "Al10Ga120Nb24H18N120O84", "method": "Quenched from the melt with the learned potential PET-MAD, and partly relaxed in r²SCAN with the channel's inner planes held. The barriers use this stack's line-up, HSE06 edges for the channel, and dielectric-dependent PBE0 edges for the vibrating glass. The channel is two mirrored halves, whose backs are capped with hydrogen and face each other across a gap.", "check_against_measurements": {"summary": "Barriers for holes were compared with 18 photoemission values from three groups, mostly of simple oxides on GaN. A change of insulator within one group's values was 0.63 eV off, against 1.03 eV for predicting no change, but among the metal oxides alone it was hardly better than predicting no change. Barriers for electrons failed the same check (1.6 eV off, no better than no change), and oxynitrides, the interface's own dipole and the other properties are unchecked.", "properties": {"barrier for holes": {"bar": "missed, with an error in a change of 0.63 eV, where 0.5 was allowed and predicting no change gives 1.03", "least_change_taken_as_resolved": "0.65 eV"}}, "failed": {"barrier for electrons": "an error in a change of 1.63 eV, against a bar of 0.50 and 1.60 for predicting no change"}}, "known_limit": "Against 12 measured cases on GaN and SiC, ten of this method's conduction edges were within about 0.8 eV, as often high as low. MgO's was about 3 eV too low, and that of an oxide of Al and Ti 1.5 eV too high. So a change in the barrier for electrons between insulators was no better than predicting none.", "caveats": ["By our own rule, a cell is partly crystallised if its cations' strongest Bragg peak is over half a perfect crystal's. Glassy ones have 0.15 to 0.4 of it, and some lie between.", "The hybrid's gaps of these glasses can miss those of real films by about 2 eV either way. Silica's is 9.9 eV against a measured 8.9 (Afanas'ev and Stesmans, 2000), and MgO's barriers on GaN are 2.3 eV for holes and 0.1 for electrons, against a measured 1.2 and 2.8 (Supardan and colleagues, 2019)."], "quench_ps": 13.8, "partly_crystallised": false, "strongest_bragg_peak_of_the_cations": 0.316, "barriers_ev": {"electrons": 0.865, "holes": 1.779}, "r2scan_gap_at_one_k_point_ev": 1.744, "largest_force_left_ev_angstrom": 0.063, "structure_from_learned_potential": {"lattice_angstrom": [[9.567, 5.524, 0.0], [-9.567, 5.524, 0.0], [0.0, 0.0, 50.859]], "sites_fractional": [["Ga", 0.9959, 0.4968, 0.5519], ["Ga", 0.1671, 0.8381, 0.5513], ["Ga", 0.9917, 0.9969, 0.5525], ["Ga", 0.1709, 0.3348, 0.5532], ["Ga", 0.3291, 0.6721, 0.5522], ["Ga", 0.3371, 0.1729, 0.5502], ["Ga", 0.5033, 0.5064, 0.5516], ["Ga", 0.6658, 0.8348, 0.5508], ["Ga", 0.5045, 0.0082, 0.5497], ["Ga", 0.6739, 0.3532, 0.5518], ["Ga", 0.8378, 0.6651, 0.5549], ["Ga", 0.8361, 0.174, 0.5529], ["N", 0.1623, 0.669, 0.5395], ["N", 0.3344, 0.004, 0.5383], ["N", 0.1635, 0.1651, 0.5405], ["N", 0.3331, 0.5042, 0.5395], ["N", 0.4984, 0.8368, 0.5392], ["N", 0.5001, 0.339, 0.5382], ["N", 0.673, 0.6707, 0.54], ["N", 0.8314, 0.0046, 0.5388], ["N", 0.672, 0.18, 0.5402], ["N", 0.839, 0.5086, 0.5373], ["N", 0.9994, 0.8357, 0.5395], ["N", 0.0059, 0.3335, 0.5397], ["Ga", 0.1655, 0.6666, 0.501], ["Ga", 0.3328, 0.0001, 0.5002], ["Ga", 0.1654, 0.1663, 0.5013], ["Ga", 0.333, 0.5002, 0.5011], ["Ga", 0.4995, 0.833, 0.5006], ["Ga", 0.5006, 0.3345, 0.5004], ["Ga", 0.6687, 0.6668, 0.5013], ["Ga", 0.8335, 0.0009, 0.5008], ["Ga", 0.6687, 0.1697, 0.5011], ["Ga", 0.8342, 0.5019, 0.5003], ["Ga", 0.999, 0.8328, 0.5013], ["Ga", 0.001, 0.3333, 0.5012], ["N", 0.0, 0.5, 0.488], ["N", 0.1667, 0.8333, 0.488], ["N", 0.0, 0.0, 0.488], ["N", 0.1667, 0.3333, 0.488], ["N", 0.3333, 0.6667, 0.488], ["N", 0.3333, 0.1667, 0.488], ["N", 0.5, 0.5, 0.488], ["N", 0.6667, 0.8333, 0.488], ["N", 0.5, 0.0, 0.488], ["N", 0.6667, 0.3333, 0.488], ["N", 0.8333, 0.6667, 0.488], ["N", 0.8333, 0.1667, 0.488], ["Ga", 0.0, 0.5, 0.4495], ["Ga", 0.1667, 0.8333, 0.4495], ["Ga", 0.0, 0.0, 0.4495], ["Ga", 0.1667, 0.3333, 0.4495], ["Ga", 0.3333, 0.6667, 0.4495], ["Ga", 0.3333, 0.1667, 0.4495], ["Ga", 0.5, 0.5, 0.4495], ["Ga", 0.6667, 0.8333, 0.4495], ["Ga", 0.5, 0.0, 0.4495], ["Ga", 0.6667, 0.3333, 0.4495], ["Ga", 0.8333, 0.6667, 0.4495], ["Ga", 0.8333, 0.1667, 0.4495], ["N", 0.1667, 0.6667, 0.437], ["N", 0.3333, 1.0, 0.437], ["N", 0.1667, 0.1667, 0.437], ["N", 0.3333, 0.5, 0.437], ["N", 0.5, 0.8333, 0.437], ["N", 0.5, 0.3333, 0.437], ["N", 0.6667, 0.6667, 0.437], ["N", 0.8333, 1.0, 0.437], ["N", 0.6667, 0.1667, 0.437], ["N", 0.8333, 0.5, 0.437], ["N", 0.0, 0.8333, 0.437], ["N", 1.0, 0.3333, 0.437], ["Ga", 0.1667, 0.6667, 0.3985], ["Ga", 0.3333, 1.0, 0.3985], ["Ga", 0.1667, 0.1667, 0.3985], ["Ga", 0.3333, 0.5, 0.3985], ["Ga", 0.5, 0.8333, 0.3985], ["Ga", 0.5, 0.3333, 0.3985], ["Ga", 0.6667, 0.6667, 0.3985], ["Ga", 0.8333, 1.0, 0.3985], ["Ga", 0.6667, 0.1667, 0.3985], ["Ga", 0.8333, 0.5, 0.3985], ["Ga", 0.0, 0.8333, 0.3985], ["Ga", 1.0, 0.3333, 0.3985], ["N", 0.0, 0.5, 0.3859], ["N", 0.1667, 0.8333, 0.3859], ["N", 0.0, 0.0, 0.3859], ["N", 0.1667, 0.3333, 0.3859], ["N", 0.3333, 0.6667, 0.3859], ["N", 0.3333, 0.1667, 0.3859], ["N", 0.5, 0.5, 0.3859], ["N", 0.6667, 0.8333, 0.3859], ["N", 0.5, 0.0, 0.3859], ["N", 0.6667, 0.3333, 0.3859], ["N", 0.8333, 0.6667, 0.3859], ["N", 0.8333, 0.1667, 0.3859], ["Ga", 0.0, 0.5, 0.3474], ["Ga", 0.1667, 0.8333, 0.3474], ["Ga", 0.0, 0.0, 0.3474], ["Ga", 0.1667, 0.3333, 0.3474], ["Ga", 0.3333, 0.6667, 0.3474], ["Ga", 0.3333, 0.1667, 0.3474], ["Ga", 0.5, 0.5, 0.3474], ["Ga", 0.6667, 0.8333, 0.3474], ["Ga", 0.5, 0.0, 0.3474], ["Ga", 0.6667, 0.3333, 0.3474], ["Ga", 0.8333, 0.6667, 0.3474], ["Ga", 0.8333, 0.1667, 0.3474], ["N", 0.1667, 0.6667, 0.3348], ["N", 0.3333, 1.0, 0.3348], ["N", 0.1667, 0.1667, 0.3348], ["N", 0.3333, 0.5, 0.3348], ["N", 0.5, 0.8333, 0.3348], ["N", 0.5, 0.3333, 0.3348], ["N", 0.6667, 0.6667, 0.3348], ["N", 0.8333, 1.0, 0.3348], ["N", 0.6667, 0.1667, 0.3348], ["N", 0.8333, 0.5, 0.3348], ["N", 0.0, 0.8333, 0.3348], ["N", 1.0, 0.3333, 0.3348], ["H", 0.3333, 1.0, 0.3148], ["H", 0.1667, 0.1667, 0.3148], ["H", 0.3333, 0.5, 0.3148], ["H", 0.5, 0.8333, 0.3148], ["H", 0.6667, 0.6667, 0.3148], ["H", 0.6667, 0.1667, 0.3148], ["H", 0.8333, 0.5, 0.3148], ["H", 0.0, 0.8333, 0.3148], ["H", 1.0, 0.3333, 0.3148], ["Ga", 0.9944, 0.5021, 0.9983], ["Ga", 0.1647, 0.8382, 0.9995], ["Ga", 0.0015, 0.0015, 0.0021], ["Ga", 0.1638, 0.3328, 0.9989], ["Ga", 0.3324, 0.6683, 0.9991], ["Ga", 0.335, 0.1692, 0.0018], ["Ga", 0.4971, 0.4991, 0.0022], ["Ga", 0.6642, 0.8376, 0.0013], ["Ga", 0.4954, 0.9996, 0.0012], ["Ga", 0.6678, 0.3393, 0.0], ["Ga", 0.8329, 0.671, 0.0002], ["Ga", 0.8312, 0.1673, 0.0003], ["N", 0.1642, 0.6685, 0.0106], ["N", 0.3303, 0.0001, 0.0137], ["N", 0.1679, 0.1702, 0.013], ["N", 0.3278, 0.5002, 0.0121], ["N", 0.4959, 0.833, 0.0137], ["N", 0.5014, 0.3341, 0.0143], ["N", 0.6649, 0.6699, 0.0123], ["N", 0.8333, 0.002, 0.0133], ["N", 0.6649, 0.1688, 0.0117], ["N", 0.8325, 0.5044, 0.0131], ["N", 0.9989, 0.8345, 0.0136], ["N", 0.9982, 0.3372, 0.0117], ["Ga", 0.1663, 0.6669, 0.05], ["Ga", 0.3326, 0.9996, 0.0514], ["Ga", 0.1673, 0.1677, 0.0513], ["Ga", 0.3319, 0.5, 0.0507], ["Ga", 0.499, 0.8328, 0.0514], ["Ga", 0.5007, 0.3331, 0.0517], ["Ga", 0.667, 0.6673, 0.051], ["Ga", 0.8333, 0.0003, 0.0514], ["Ga", 0.6665, 0.1672, 0.0507], ["Ga", 0.8336, 0.5006, 0.051], ["Ga", 0.0002, 0.8331, 0.0514], ["Ga", 0.0001, 0.3345, 0.0504], ["N", 0.0, 0.5, 0.0637], ["N", 0.1667, 0.8333, 0.0637], ["N", 0.0, 0.0, 0.0637], ["N", 0.1667, 0.3333, 0.0637], ["N", 0.3333, 0.6667, 0.0637], ["N", 0.3333, 0.1667, 0.0637], ["N", 0.5, 0.5, 0.0637], ["N", 0.6667, 0.8333, 0.0637], ["N", 0.5, 0.0, 0.0637], ["N", 0.6667, 0.3333, 0.0637], ["N", 0.8333, 0.6667, 0.0637], ["N", 0.8333, 0.1667, 0.0637], ["Ga", 0.0, 0.5, 0.1021], ["Ga", 0.1667, 0.8333, 0.1021], ["Ga", 0.0, 0.0, 0.1021], ["Ga", 0.1667, 0.3333, 0.1021], ["Ga", 0.3333, 0.6667, 0.1021], ["Ga", 0.3333, 0.1667, 0.1021], ["Ga", 0.5, 0.5, 0.1021], ["Ga", 0.6667, 0.8333, 0.1021], ["Ga", 0.5, 0.0, 0.1021], ["Ga", 0.6667, 0.3333, 0.1021], ["Ga", 0.8333, 0.6667, 0.1021], ["Ga", 0.8333, 0.1667, 0.1021], ["N", 0.1667, 0.6667, 0.1147], ["N", 0.3333, 1.0, 0.1147], ["N", 0.1667, 0.1667, 0.1147], ["N", 0.3333, 0.5, 0.1147], ["N", 0.5, 0.8333, 0.1147], ["N", 0.5, 0.3333, 0.1147], ["N", 0.6667, 0.6667, 0.1147], ["N", 0.8333, 1.0, 0.1147], ["N", 0.6667, 0.1667, 0.1147], ["N", 0.8333, 0.5, 0.1147], ["N", 0.0, 0.8333, 0.1147], ["N", 1.0, 0.3333, 0.1147], ["Ga", 0.1667, 0.6667, 0.1532], ["Ga", 0.3333, 1.0, 0.1532], ["Ga", 0.1667, 0.1667, 0.1532], ["Ga", 0.3333, 0.5, 0.1532], ["Ga", 0.5, 0.8333, 0.1532], ["Ga", 0.5, 0.3333, 0.1532], ["Ga", 0.6667, 0.6667, 0.1532], ["Ga", 0.8333, 1.0, 0.1532], ["Ga", 0.6667, 0.1667, 0.1532], ["Ga", 0.8333, 0.5, 0.1532], ["Ga", 0.0, 0.8333, 0.1532], ["Ga", 1.0, 0.3333, 0.1532], ["N", 0.0, 0.5, 0.1658], ["N", 0.1667, 0.8333, 0.1658], ["N", 0.0, 0.0, 0.1658], ["N", 0.1667, 0.3333, 0.1658], ["N", 0.3333, 0.6667, 0.1658], ["N", 0.3333, 0.1667, 0.1658], ["N", 0.5, 0.5, 0.1658], ["N", 0.6667, 0.8333, 0.1658], ["N", 0.5, 0.0, 0.1658], ["N", 0.6667, 0.3333, 0.1658], ["N", 0.8333, 0.6667, 0.1658], ["N", 0.8333, 0.1667, 0.1658], ["Ga", 0.0, 0.5, 0.2043], ["Ga", 0.1667, 0.8333, 0.2043], ["Ga", 0.0, 0.0, 0.2043], ["Ga", 0.1667, 0.3333, 0.2043], ["Ga", 0.3333, 0.6667, 0.2043], ["Ga", 0.3333, 0.1667, 0.2043], ["Ga", 0.5, 0.5, 0.2043], ["Ga", 0.6667, 0.8333, 0.2043], ["Ga", 0.5, 0.0, 0.2043], ["Ga", 0.6667, 0.3333, 0.2043], ["Ga", 0.8333, 0.6667, 0.2043], ["Ga", 0.8333, 0.1667, 0.2043], ["N", 0.1667, 0.6667, 0.2169], ["N", 0.3333, 1.0, 0.2169], ["N", 0.1667, 0.1667, 0.2169], ["N", 0.3333, 0.5, 0.2169], ["N", 0.5, 0.8333, 0.2169], ["N", 0.5, 0.3333, 0.2169], ["N", 0.6667, 0.6667, 0.2169], ["N", 0.8333, 1.0, 0.2169], ["N", 0.6667, 0.1667, 0.2169], ["N", 0.8333, 0.5, 0.2169], ["N", 0.0, 0.8333, 0.2169], ["N", 1.0, 0.3333, 0.2169], ["H", 0.3333, 1.0, 0.2369], ["H", 0.1667, 0.1667, 0.2369], ["H", 0.3333, 0.5, 0.2369], ["H", 0.5, 0.8333, 0.2369], ["H", 0.6667, 0.6667, 0.2369], ["H", 0.6667, 0.1667, 0.2369], ["H", 0.8333, 0.5, 0.2369], ["H", 0.0, 0.8333, 0.2369], ["H", 1.0, 0.3333, 0.2369], ["O", 0.4828, 0.1728, 0.9248], ["Nb", 0.3188, 0.0121, 0.9405], ["O", 0.2565, 0.4675, 0.7854], ["O", 0.2679, 0.0858, 0.6727], ["O", 0.9249, 0.0368, 0.6382], ["O", 0.5011, 0.467, 0.8733], ["O", 0.6536, 0.9636, 0.6332], ["O", 0.8381, 0.1533, 0.964], ["O", 0.6219, 0.9639, 0.9137], ["O", 0.5312, 0.9532, 0.8626], ["O", 0.1815, 0.055, 0.6186], ["O", 0.3756, 0.9016, 0.9203], ["Nb", 0.7276, 0.8473, 0.8996], ["Nb", 0.5069, 0.3511, 0.9429], ["O", 0.0345, 0.0807, 0.691], ["O", 0.9754, 0.3436, 0.8733], ["O", 0.967, 0.1682, 0.8381], ["O", 0.6547, 0.4981, 0.9249], ["Al", 0.7329, 0.3882, 0.6617], ["Nb", 0.3773, 0.2709, 0.6655], ["O", 0.0592, 0.3657, 0.6898], ["Nb", 0.0713, 0.0278, 0.6537], ["O", 0.7147, 0.2227, 0.6597], ["Nb", 0.437, 0.5278, 0.9001], ["O", 0.4602, 0.9718, 0.9655], ["O", 0.2034, 0.0558, 0.8389], ["Nb", 0.3495, 0.5474, 0.8157], ["Nb", 0.6145, 0.8746, 0.8373], ["Al", 0.0285, 0.8647, 0.6048], ["O", 0.4581, 0.1405, 0.6354], ["O", 0.8737, 0.4964, 0.6819], ["O", 0.2613, 0.4899, 0.8905], ["Al", 0.2603, 0.2408, 0.611], ["O", 0.3181, 0.3386, 0.6955], ["O", 0.9112, 0.6918, 0.5907], ["O", 0.7083, 0.0319, 0.8173], ["O", 0.6773, 0.6673, 0.6272], ["O", 0.3725, 0.3684, 0.9206], ["O", 0.7348, 0.7947, 0.833], ["Nb", 0.6103, 0.5039, 0.6134], ["O", 0.8555, 0.6963, 0.9641], ["O", 0.6753, 0.2279, 0.8842], ["O", 0.8743, 0.4909, 0.9055], ["O", 0.8012, 0.3011, 0.8328], ["Al", 0.8986, 0.5365, 0.6056], ["O", 0.9758, 0.7243, 0.9236], ["O", 0.959, 0.5068, 0.9626], ["O", 0.4286, 0.3664, 0.6286], ["O", 0.1146, 0.2715, 0.7405], ["O", 0.0542, 0.8348, 0.8758], ["Nb", 0.8066, 0.388, 0.8631], ["Al", 0.1054, 0.302, 0.7742], ["O", 0.97, 0.19, 0.912], ["Nb", 0.4948, 0.8368, 0.9445], ["O", 0.058, 0.6105, 0.6239], ["O", 0.3592, 0.1918, 0.5868], ["Nb", 0.0517, 0.5378, 0.6916], ["Nb", 0.239, 0.6822, 0.6337], ["O", 0.7999, 0.9942, 0.8749], ["O", 0.2972, 0.6502, 0.5878], ["O", 0.8302, 0.1353, 0.5888], ["O", 0.1093, 0.1448, 0.8747], ["Nb", 0.358, 0.03, 0.6062], ["O", 0.4828, 0.5312, 0.5876], ["Nb", 0.528, 0.0464, 0.8921], ["Nb", 0.1804, 0.0176, 0.8769], ["O", 0.2669, 0.368, 0.836], ["Al", 0.9576, 0.1672, 0.8762], ["Al", 0.0061, 0.6728, 0.8921], ["O", 0.183, 0.8775, 0.5881], ["Nb", 0.1447, 0.1827, 0.8292], ["Nb", 0.137, 0.5309, 0.8707], ["O", 0.6655, 0.8381, 0.5868], ["O", 0.2309, 0.5855, 0.8387], ["O", 0.4936, 0.0323, 0.5855], ["O", 0.6801, 0.3773, 0.964], ["O", 0.3574, 0.8798, 0.6297], ["O", 0.1964, 0.2377, 0.6459], ["O", 0.469, 0.7538, 0.8153], ["O", 0.9808, 0.5697, 0.861], ["O", 0.8673, 0.9092, 0.925], ["Nb", 0.6484, 0.6171, 0.8508], ["O", 0.3646, 0.1702, 0.966], ["O", 0.0798, 0.5882, 0.7238], ["Nb", 0.7884, 0.9812, 0.6083], ["O", 0.5405, 0.7028, 0.9202], ["O", 0.1276, 0.2915, 0.9632], ["O", 0.1671, 0.6684, 0.8942], ["O", 0.7627, 0.7154, 0.8842], ["O", 0.5183, 0.5433, 0.8216], ["O", 0.6395, 0.8656, 0.9661], ["O", 0.7231, 0.4923, 0.8516], ["Nb", 0.5633, 0.0473, 0.652], ["O", 0.5015, 0.9681, 0.6817], ["O", 0.9202, 0.4309, 0.5838], ["O", 0.5495, 0.7187, 0.8684], ["O", 0.954, 0.9584, 0.5887], ["O", 0.3645, 0.0536, 0.8798], ["O", 0.353, 0.685, 0.9624], ["O", 0.2101, 0.3426, 0.5909], ["O", 0.4788, 0.4576, 0.9676], ["O", 0.0117, 0.8487, 0.6408], ["O", 0.1728, 0.0076, 0.9198], ["Al", 0.8581, 0.1994, 0.8149], ["O", 0.6798, 0.4653, 0.5809], ["Nb", 0.1282, 0.2596, 0.7045], ["Nb", 0.9774, 0.1455, 0.9459], ["Nb", 0.8416, 0.5359, 0.94], ["O", 0.1595, 0.8796, 0.9639], ["O", 0.7581, 0.4629, 0.6296], ["O", 0.0025, 0.0005, 0.9655], ["O", 0.5679, 0.3587, 0.6728], ["Al", 0.9876, 0.8568, 0.945], ["O", 0.1379, 0.1834, 0.7935], ["Al", 0.3291, 0.5227, 0.6003], ["O", 0.9524, 0.2753, 0.7875], ["O", 0.3079, 0.5589, 0.6331], ["O", 0.204, 0.6734, 0.67]]}, "structure_after_r2scan": {"lattice_angstrom": [[9.567, 5.524, 0.0], [-9.567, 5.524, 0.0], [0.0, 0.0, 50.859]], "sites_fractional": [["Ga", 0.9953, 0.4936, 0.5514], ["Ga", 0.1669, 0.8351, 0.5507], ["Ga", 0.9915, 0.9943, 0.5521], ["Ga", 0.1704, 0.3316, 0.5526], ["Ga", 0.3291, 0.6681, 0.5523], ["Ga", 0.3363, 0.1692, 0.55], ["Ga", 0.5031, 0.5029, 0.5517], ["Ga", 0.6661, 0.8326, 0.5508], ["Ga", 0.5036, 0.0055, 0.5497], ["Ga", 0.6739, 0.349, 0.5521], ["Ga", 0.8395, 0.6648, 0.554], ["Ga", 0.8364, 0.172, 0.5528], ["N", 0.1627, 0.666, 0.5395], ["N", 0.3342, 0.0013, 0.538], ["N", 0.1634, 0.1624, 0.5401], ["N", 0.3337, 0.5014, 0.5394], ["N", 0.4983, 0.8342, 0.5394], ["N", 0.5003, 0.336, 0.5385], ["N", 0.6726, 0.6677, 0.54], ["N", 0.8311, 0.0021, 0.5387], ["N", 0.6717, 0.1767, 0.5402], ["N", 0.8374, 0.506, 0.5372], ["N", 1.0, 0.834, 0.5391], ["N", 0.0057, 0.3308, 0.5393], ["Ga", 0.1656, 0.6662, 0.501], ["Ga", 0.3329, 1.0, 0.5001], ["Ga", 0.1654, 0.166, 0.5011], ["Ga", 0.3331, 0.4999, 0.5011], ["Ga", 0.4995, 0.8328, 0.5007], ["Ga", 0.5006, 0.3342, 0.5005], ["Ga", 0.6685, 0.6664, 0.5013], ["Ga", 0.8334, 0.0006, 0.5008], ["Ga", 0.6685, 0.1694, 0.5012], ["Ga", 0.8338, 0.5015, 0.5002], ["Ga", 0.9991, 0.8328, 0.501], ["Ga", 0.001, 0.3328, 0.501], ["N", 0.0, 0.5, 0.488], ["N", 0.1667, 0.8333, 0.488], ["N", 0.0, 0.0, 0.488], ["N", 0.1667, 0.3333, 0.488], ["N", 0.3333, 0.6667, 0.488], ["N", 0.3333, 0.1667, 0.488], ["N", 0.5, 0.5, 0.488], ["N", 0.6667, 0.8333, 0.488], ["N", 0.5, 0.0, 0.488], ["N", 0.6667, 0.3333, 0.488], ["N", 0.8333, 0.6667, 0.488], ["N", 0.8333, 0.1667, 0.488], ["Ga", 0.0, 0.5, 0.4495], ["Ga", 0.1667, 0.8333, 0.4495], ["Ga", 0.0, 0.0, 0.4495], ["Ga", 0.1667, 0.3333, 0.4495], ["Ga", 0.3333, 0.6667, 0.4495], ["Ga", 0.3333, 0.1667, 0.4495], ["Ga", 0.5, 0.5, 0.4495], ["Ga", 0.6667, 0.8333, 0.4495], ["Ga", 0.5, 0.0, 0.4495], ["Ga", 0.6667, 0.3333, 0.4495], ["Ga", 0.8333, 0.6667, 0.4495], ["Ga", 0.8333, 0.1667, 0.4495], ["N", 0.1667, 0.6667, 0.437], ["N", 0.3333, 1.0, 0.437], ["N", 0.1667, 0.1667, 0.437], ["N", 0.3333, 0.5, 0.437], ["N", 0.5, 0.8333, 0.437], ["N", 0.5, 0.3333, 0.437], ["N", 0.6667, 0.6667, 0.437], ["N", 0.8333, 1.0, 0.437], ["N", 0.6667, 0.1667, 0.437], ["N", 0.8333, 0.5, 0.437], ["N", 0.0, 0.8333, 0.437], ["N", 1.0, 0.3333, 0.437], ["Ga", 0.1667, 0.6667, 0.3985], ["Ga", 0.3333, 1.0, 0.3985], ["Ga", 0.1667, 0.1667, 0.3985], ["Ga", 0.3333, 0.5, 0.3985], ["Ga", 0.5, 0.8333, 0.3985], ["Ga", 0.5, 0.3333, 0.3985], ["Ga", 0.6667, 0.6667, 0.3985], ["Ga", 0.8333, 1.0, 0.3985], ["Ga", 0.6667, 0.1667, 0.3985], ["Ga", 0.8333, 0.5, 0.3985], ["Ga", 0.0, 0.8333, 0.3985], ["Ga", 1.0, 0.3333, 0.3985], ["N", 0.0, 0.5, 0.3859], ["N", 0.1667, 0.8333, 0.3859], ["N", 0.0, 0.0, 0.3859], ["N", 0.1667, 0.3333, 0.3859], ["N", 0.3333, 0.6667, 0.3859], ["N", 0.3333, 0.1667, 0.3859], ["N", 0.5, 0.5, 0.3859], ["N", 0.6667, 0.8333, 0.3859], ["N", 0.5, 0.0, 0.3859], ["N", 0.6667, 0.3333, 0.3859], ["N", 0.8333, 0.6667, 0.3859], ["N", 0.8333, 0.1667, 0.3859], ["Ga", 0.0, 0.5, 0.3474], ["Ga", 0.1667, 0.8333, 0.3474], ["Ga", 0.0, 0.0, 0.3474], ["Ga", 0.1667, 0.3333, 0.3474], ["Ga", 0.3333, 0.6667, 0.3474], ["Ga", 0.3333, 0.1667, 0.3474], ["Ga", 0.5, 0.5, 0.3474], ["Ga", 0.6667, 0.8333, 0.3474], ["Ga", 0.5, 0.0, 0.3474], ["Ga", 0.6667, 0.3333, 0.3474], ["Ga", 0.8333, 0.6667, 0.3474], ["Ga", 0.8333, 0.1667, 0.3474], ["N", 0.1667, 0.6667, 0.3348], ["N", 0.3333, 1.0, 0.3348], ["N", 0.1667, 0.1667, 0.3348], ["N", 0.3333, 0.5, 0.3348], ["N", 0.5, 0.8333, 0.3348], ["N", 0.5, 0.3333, 0.3348], ["N", 0.6667, 0.6667, 0.3348], ["N", 0.8333, 1.0, 0.3348], ["N", 0.6667, 0.1667, 0.3348], ["N", 0.8333, 0.5, 0.3348], ["N", 0.0, 0.8333, 0.3348], ["N", 1.0, 0.3333, 0.3348], ["H", 0.3333, 1.0, 0.3148], ["H", 0.1667, 0.1667, 0.3148], ["H", 0.3333, 0.5, 0.3148], ["H", 0.5, 0.8333, 0.3148], ["H", 0.6667, 0.6667, 0.3148], ["H", 0.6667, 0.1667, 0.3148], ["H", 0.8333, 0.5, 0.3148], ["H", 0.0, 0.8333, 0.3148], ["H", 1.0, 0.3333, 0.3148], ["Ga", 0.9953, 0.4989, 0.9979], ["Ga", 0.1662, 0.8348, 0.9996], ["Ga", 0.0027, 0.998, 0.002], ["Ga", 0.1646, 0.3296, 0.9989], ["Ga", 0.3338, 0.6647, 0.9991], ["Ga", 0.3354, 0.1646, 0.002], ["Ga", 0.4963, 0.4946, 0.0014], ["Ga", 0.6658, 0.8348, 0.0012], ["Ga", 0.4962, 0.9948, 0.001], ["Ga", 0.6691, 0.3361, 0.0005], ["Ga", 0.8344, 0.6683, 0.9996], ["Ga", 0.8326, 0.1643, 0.9998], ["N", 0.1654, 0.6651, 0.0105], ["N", 0.3318, 0.9965, 0.0138], ["N", 0.1689, 0.1671, 0.0129], ["N", 0.3288, 0.4968, 0.0121], ["N", 0.4974, 0.8296, 0.0137], ["N", 0.5021, 0.331, 0.0141], ["N", 0.6652, 0.6656, 0.0117], ["N", 0.835, 0.9995, 0.0131], ["N", 0.6659, 0.1653, 0.0115], ["N", 0.8341, 0.5024, 0.0128], ["N", 1.0, 0.8314, 0.0134], ["N", 0.9989, 0.3344, 0.0115], ["Ga", 0.1663, 0.6663, 0.05], ["Ga", 0.3329, 0.9992, 0.0515], ["Ga", 0.1673, 0.1674, 0.0512], ["Ga", 0.3321, 0.4996, 0.0508], ["Ga", 0.4992, 0.8325, 0.0514], ["Ga", 0.5006, 0.3329, 0.0517], ["Ga", 0.667, 0.6666, 0.0508], ["Ga", 0.8335, 0.0001, 0.0513], ["Ga", 0.6665, 0.1666, 0.0507], ["Ga", 0.8339, 0.5007, 0.0509], ["Ga", 0.0001, 0.8327, 0.0514], ["Ga", 0.0002, 0.3341, 0.0503], ["N", 0.0, 0.5, 0.0637], ["N", 0.1667, 0.8333, 0.0637], ["N", 0.0, 0.0, 0.0637], ["N", 0.1667, 0.3333, 0.0637], ["N", 0.3333, 0.6667, 0.0637], ["N", 0.3333, 0.1667, 0.0637], ["N", 0.5, 0.5, 0.0637], ["N", 0.6667, 0.8333, 0.0637], ["N", 0.5, 0.0, 0.0637], ["N", 0.6667, 0.3333, 0.0637], ["N", 0.8333, 0.6667, 0.0637], ["N", 0.8333, 0.1667, 0.0637], ["Ga", 0.0, 0.5, 0.1021], ["Ga", 0.1667, 0.8333, 0.1021], ["Ga", 0.0, 0.0, 0.1021], ["Ga", 0.1667, 0.3333, 0.1021], ["Ga", 0.3333, 0.6667, 0.1021], ["Ga", 0.3333, 0.1667, 0.1021], ["Ga", 0.5, 0.5, 0.1021], ["Ga", 0.6667, 0.8333, 0.1021], ["Ga", 0.5, 0.0, 0.1021], ["Ga", 0.6667, 0.3333, 0.1021], ["Ga", 0.8333, 0.6667, 0.1021], ["Ga", 0.8333, 0.1667, 0.1021], ["N", 0.1667, 0.6667, 0.1147], ["N", 0.3333, 1.0, 0.1147], ["N", 0.1667, 0.1667, 0.1147], ["N", 0.3333, 0.5, 0.1147], ["N", 0.5, 0.8333, 0.1147], ["N", 0.5, 0.3333, 0.1147], ["N", 0.6667, 0.6667, 0.1147], ["N", 0.8333, 1.0, 0.1147], ["N", 0.6667, 0.1667, 0.1147], ["N", 0.8333, 0.5, 0.1147], ["N", 0.0, 0.8333, 0.1147], ["N", 1.0, 0.3333, 0.1147], ["Ga", 0.1667, 0.6667, 0.1532], ["Ga", 0.3333, 1.0, 0.1532], ["Ga", 0.1667, 0.1667, 0.1532], ["Ga", 0.3333, 0.5, 0.1532], ["Ga", 0.5, 0.8333, 0.1532], ["Ga", 0.5, 0.3333, 0.1532], ["Ga", 0.6667, 0.6667, 0.1532], ["Ga", 0.8333, 1.0, 0.1532], ["Ga", 0.6667, 0.1667, 0.1532], ["Ga", 0.8333, 0.5, 0.1532], ["Ga", 0.0, 0.8333, 0.1532], ["Ga", 1.0, 0.3333, 0.1532], ["N", 0.0, 0.5, 0.1658], ["N", 0.1667, 0.8333, 0.1658], ["N", 0.0, 0.0, 0.1658], ["N", 0.1667, 0.3333, 0.1658], ["N", 0.3333, 0.6667, 0.1658], ["N", 0.3333, 0.1667, 0.1658], ["N", 0.5, 0.5, 0.1658], ["N", 0.6667, 0.8333, 0.1658], ["N", 0.5, 0.0, 0.1658], ["N", 0.6667, 0.3333, 0.1658], ["N", 0.8333, 0.6667, 0.1658], ["N", 0.8333, 0.1667, 0.1658], ["Ga", 0.0, 0.5, 0.2043], ["Ga", 0.1667, 0.8333, 0.2043], ["Ga", 0.0, 0.0, 0.2043], ["Ga", 0.1667, 0.3333, 0.2043], ["Ga", 0.3333, 0.6667, 0.2043], ["Ga", 0.3333, 0.1667, 0.2043], ["Ga", 0.5, 0.5, 0.2043], ["Ga", 0.6667, 0.8333, 0.2043], ["Ga", 0.5, 0.0, 0.2043], ["Ga", 0.6667, 0.3333, 0.2043], ["Ga", 0.8333, 0.6667, 0.2043], ["Ga", 0.8333, 0.1667, 0.2043], ["N", 0.1667, 0.6667, 0.2169], ["N", 0.3333, 1.0, 0.2169], ["N", 0.1667, 0.1667, 0.2169], ["N", 0.3333, 0.5, 0.2169], ["N", 0.5, 0.8333, 0.2169], ["N", 0.5, 0.3333, 0.2169], ["N", 0.6667, 0.6667, 0.2169], ["N", 0.8333, 1.0, 0.2169], ["N", 0.6667, 0.1667, 0.2169], ["N", 0.8333, 0.5, 0.2169], ["N", 0.0, 0.8333, 0.2169], ["N", 1.0, 0.3333, 0.2169], ["H", 0.3333, 1.0, 0.2369], ["H", 0.1667, 0.1667, 0.2369], ["H", 0.3333, 0.5, 0.2369], ["H", 0.5, 0.8333, 0.2369], ["H", 0.6667, 0.6667, 0.2369], ["H", 0.6667, 0.1667, 0.2369], ["H", 0.8333, 0.5, 0.2369], ["H", 0.0, 0.8333, 0.2369], ["H", 1.0, 0.3333, 0.2369], ["O", 0.4939, 0.1587, 0.9263], ["Nb", 0.332, 0.996, 0.9408], ["O", 0.2796, 0.456, 0.7875], ["O", 0.2587, 0.0712, 0.6723], ["O", 0.9187, 0.024, 0.638], ["O", 0.5222, 0.4634, 0.8728], ["O", 0.6488, 0.9601, 0.6322], ["O", 0.8407, 0.1469, 0.9636], ["O", 0.6351, 0.9512, 0.9133], ["O", 0.5481, 0.9466, 0.8616], ["O", 0.1739, 0.0395, 0.6187], ["O", 0.3882, 0.8856, 0.9201], ["Nb", 0.7392, 0.8389, 0.899], ["Nb", 0.5044, 0.3304, 0.9446], ["O", 0.0308, 0.0707, 0.6913], ["O", 0.9984, 0.3332, 0.8747], ["O", 0.989, 0.1596, 0.8389], ["O", 0.6451, 0.4878, 0.9247], ["Al", 0.7284, 0.3774, 0.6619], ["Nb", 0.3703, 0.2563, 0.6637], ["O", 0.0585, 0.3596, 0.6955], ["Nb", 0.0646, 0.0136, 0.6542], ["O", 0.698, 0.2071, 0.6617], ["Nb", 0.4685, 0.5075, 0.9028], ["O", 0.4621, 0.9565, 0.9655], ["O", 0.2259, 0.0435, 0.8403], ["Nb", 0.3694, 0.5369, 0.8179], ["Nb", 0.636, 0.8657, 0.837], ["Al", 0.0233, 0.8555, 0.6044], ["O", 0.4481, 0.1304, 0.636], ["O", 0.8683, 0.4825, 0.6824], ["O", 0.2979, 0.4908, 0.8928], ["Al", 0.2473, 0.2251, 0.6104], ["O", 0.312, 0.3245, 0.6938], ["O", 0.9077, 0.6837, 0.5897], ["O", 0.7329, 0.0231, 0.8171], ["O", 0.6702, 0.6484, 0.627], ["O", 0.3758, 0.3328, 0.919], ["O", 0.7583, 0.7851, 0.8321], ["Nb", 0.6032, 0.483, 0.6145], ["O", 0.8608, 0.6912, 0.9634], ["O", 0.6937, 0.2164, 0.884], ["O", 0.8743, 0.4812, 0.9054], ["O", 0.8271, 0.2936, 0.8334], ["Al", 0.8917, 0.5257, 0.6046], ["O", 0.9828, 0.7125, 0.9235], ["O", 0.9582, 0.4981, 0.962], ["O", 0.4128, 0.3518, 0.6276], ["O", 0.1348, 0.2554, 0.7424], ["O", 0.0693, 0.8184, 0.8756], ["Nb", 0.8293, 0.3809, 0.8634], ["Al", 0.1303, 0.2906, 0.7758], ["O", 0.9806, 0.1767, 0.9122], ["Nb", 0.5, 0.8176, 0.9438], ["O", 0.057, 0.6031, 0.6218], ["O", 0.3484, 0.1783, 0.5866], ["Nb", 0.0456, 0.5298, 0.6937], ["Nb", 0.2326, 0.6683, 0.6338], ["O", 0.8154, 0.9858, 0.8745], ["O", 0.2986, 0.641, 0.5877], ["O", 0.8306, 0.1306, 0.5884], ["O", 0.1231, 0.1271, 0.8758], ["Nb", 0.35, 0.0178, 0.6064], ["O", 0.4814, 0.5184, 0.5877], ["Nb", 0.5471, 0.0363, 0.8915], ["Nb", 0.195, 0.0013, 0.8778], ["O", 0.2885, 0.3554, 0.8377], ["Al", 0.9756, 0.1556, 0.8766], ["Al", 0.018, 0.6574, 0.8927], ["O", 0.1787, 0.8695, 0.5874], ["Nb", 0.1663, 0.1707, 0.8307], ["Nb", 0.1625, 0.5175, 0.8742], ["O", 0.6662, 0.8323, 0.5867], ["O", 0.2546, 0.5756, 0.8418], ["O", 0.4872, 0.0256, 0.5855], ["O", 0.6807, 0.3702, 0.9641], ["O", 0.3503, 0.8678, 0.6296], ["O", 0.1854, 0.2207, 0.6453], ["O", 0.4904, 0.7448, 0.8155], ["O", 0.0034, 0.5567, 0.862], ["O", 0.8798, 0.8975, 0.9241], ["Nb", 0.6778, 0.6142, 0.8511], ["O", 0.3669, 0.1558, 0.9664], ["O", 0.0725, 0.6028, 0.7243], ["Nb", 0.787, 0.9771, 0.6082], ["O", 0.5541, 0.6936, 0.9205], ["O", 0.1317, 0.2875, 0.9631], ["O", 0.1755, 0.6491, 0.8976], ["O", 0.7795, 0.7032, 0.8848], ["O", 0.5389, 0.5371, 0.8231], ["O", 0.6467, 0.8577, 0.9657], ["O", 0.7457, 0.484, 0.851], ["Nb", 0.5518, 0.0315, 0.6524], ["O", 0.4908, 0.9426, 0.6813], ["O", 0.9154, 0.4214, 0.5827], ["O", 0.5805, 0.7241, 0.8681], ["O", 0.9536, 0.9538, 0.5881], ["O", 0.3809, 0.0418, 0.8814], ["O", 0.3581, 0.6722, 0.9625], ["O", 0.2049, 0.3332, 0.5902], ["O", 0.4682, 0.4412, 0.9672], ["O", 0.0016, 0.8354, 0.6402], ["O", 0.1806, 0.9874, 0.9203], ["Al", 0.8823, 0.1909, 0.8155], ["O", 0.6771, 0.4478, 0.5825], ["Nb", 0.1286, 0.2464, 0.7061], ["Nb", 0.9825, 0.1381, 0.9466], ["Nb", 0.8425, 0.5302, 0.9398], ["O", 0.165, 0.8679, 0.9637], ["O", 0.7593, 0.451, 0.6297], ["O", 0.0094, 0.9941, 0.9652], ["O", 0.5631, 0.3585, 0.6697], ["Al", 0.0034, 0.8526, 0.9443], ["O", 0.1616, 0.1718, 0.7952], ["Al", 0.3281, 0.5117, 0.6004], ["O", 0.9771, 0.2668, 0.7883], ["O", 0.3008, 0.5448, 0.633], ["O", 0.1906, 0.655, 0.6698]]}, "definitions": "The barrier for holes is the channel's valence edge less the insulator's, and that for electrons is the insulator's conduction edge less the channel's. By our own rule, the glass's valence edge passes over one filled level for every 20 anions, which in oxides usually puts it 0.2 to 0.7 eV under the highest, and with nitrogen can put it further. Its conduction edge passes over up to as many empty levels that are spread over fewer than ten atoms.", "run_times": ["r²SCAN and HSE06 on the channel's crystal (4 atoms): 11 s on 16 vCPUs (Intel Xeon).", "melt, quench and vibrations of the glass with PET-MAD, 6 runs (96 atoms): 1,932 to 2,363 s each on 4 vCPUs (AMD EPYC).", "r²SCAN relaxation of the glass in the DFT code, 6 runs (96 atoms): 235 to 810 s each on 16 vCPUs (AMD EPYC, Intel Xeon).", "levels of the glass in the DFT code, once with HSE06 and twice with dielectric-dependent PBE0, 6 runs (96 atoms): 204 to 432 s each on 16 vCPUs (AMD EPYC, Intel Xeon).", "melt and quench of the insulator on the channel with PET-MAD, 10 runs (286 atoms): 745 to 2,671 s each on 16 vCPUs (AMD EPYC, Intel Xeon).", "r²SCAN relaxation of the stack in the DFT code, 10 runs (376 atoms): 476 to 778 s each on 16 vCPUs (AMD EPYC, Intel Xeon)."]}